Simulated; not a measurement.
{"formula": "Sr3Ta2O8", "space_group": "C2/c", "property": "band gap under pressure", "method": {"name": "r²SCAN, from cells of slightly less and more volume with the shape and atoms relaxed, at 0 K", "program": "dft", "known_error": "In our tests of r²SCAN on nine mostly stiff crystals without moments, the gap's dE/d ln V was on average 1.0 eV from the measured one and its dE/dP 7 meV per GPa, though a soft crystal's error per GPa can be many times that."}, "notes": ["The slopes leave out spin–orbit coupling, which can change them.", "The remaining notes are on the crystal's structure and ground state.", "In a wide-gap oxide of Ti, V, Nb, Ta, Mo or W, the gap in r²SCAN is typically 0 to 15% below the measured edge of absorption, by our tests."], "caution": "Some of these results are doubtful; see the notes after them.", "structure": {"cell": {"a": 9.884, "b": 9.082, "c": 9.61, "beta": 112.72}, "sites": [["Sr", "4e", 0, 0.2393, 0.25], ["Sr", "8f", 0.1845, 0.0534, 0.0027], ["Ta", "8f", 0.0668, 0.357, 0.6228], ["O", "8f", 0.0467, 0.4499, 0.4134], ["O", "8f", 0.0552, 0.1774, 0.5208], ["O", "8f", 0.1199, 0.2914, 0.8459], ["O", "8f", 0.2311, 0.0886, 0.297]], "relaxed_in": "r²SCAN", "starting_structure": "a calculated one from the Alexandria database"}, "values": {"gap_slope_with_pressure_meV_per_GPa": -3.4, "gap_slope_with_log_volume_eV": 0.31, "least_direct_gap_slope_with_log_volume_eV": 0.39, "hydrostatic_bulk_modulus_GPa": 91.7}, "ground_state": {"method": "r²SCAN", "program": "dft", "energy_above_hull_meV_per_atom": 68, "band_gap_eV": 4.46, "band_gap_with_spin_orbit_eV": 4.44, "magnetic_order": "none"}, "notes_on_the_results": {"notes": ["With 2% less and more volume (steps of 0.02 in ln V), and the shape and atoms relaxed, the pressure changes by +1.88 and −1.78 GPa, which is a bulk modulus of 91.7 GPa. Each 1% of volume changes a by 0.54%, b by 0.11% and c by 0.27%, and the angles too.", "The r²SCAN gap changes by −6 meV when squeezed and by +6 meV when stretched, so dE/d ln V is 0.31 eV and dE/dP is −3.4 meV per GPa.", "The least direct gap changes by −7 meV when squeezed and by +8 meV when stretched, so its dE/d ln V is 0.39 eV and its dE/dP is −4.2 meV per GPa.", "A slope of under 1 eV in the volume is within the method's error, so even its sign is unsure."]}, "run_times": {"this_property": ["r²SCAN relaxation in a fixed cell, 9 runs (26 atoms, 96 k-points): from 17 s (4 steps) to 37 s (6 steps) on 16 vCPUs (AMD EPYC), summing to 4.4 min.", "r²SCAN single point with band energies, 3 runs (26 atoms, 30 k-points, bands at 35 k-points): 10 to 22 s each on 16 vCPUs (AMD EPYC), summing to 46 s.", "Together these used 82 vCPU-minutes."]}}